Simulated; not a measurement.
{"formula": "SmPtSn", "space_group": "P-62m", "property": "plasma frequency and Fermi velocity", "method": {"name": "r²SCAN", "program": "Our DFT code and BoltzTraP2 26.3.1", "known_error": "In our tests on 28 metals, its plasma frequencies missed the measured ones by 13% in the median and were mostly too high, most of all in the magnets Fe and FeSn, at 1.7 and 2.6 times the measured."}, "notes": ["BoltzTraP2 interpolated the bands from 108 irreducible k-points. The sums over the Fermi surface are at 300 K, without spin–orbit coupling. The plasma frequency is Drude's, unscreened. All electrons are taken to have one mean free path λ, which isn't calculated. Correlations that make electrons heavier are left out.", "The remaining notes are on the crystal's structure and ground state.", "Sm is calculated as trivalent, with its 4f electrons held in the core, so their moment and levels are left out. Its PAW file is pslibrary's, regenerated with an added f projector that was set by agreement with VASP.", "The ground state's values with spin–orbit coupling are our DFT code's without it, plus the changes that VASP finds in r²SCAN, since our DFT code can't add it with our PAW files that hold 4f electrons in the core."], "structure": {"cell": {"a": 7.547, "c": 4.083}, "sites": [["Sm", "3f", 0.4083, 0, 0], ["Pt", "1a", 0, 0, 0], ["Pt", "2d", "1/3", "2/3", 0.5], ["Sn", "3g", 0.7449, 0, 0.5]], "relaxed_in": "r²SCAN", "starting_structure": "a calculated one from the Materials Project"}, "values": {"plasma_frequency_eV": 2.68, "rms_fermi_velocity_1e5_m_per_s": 4.65, "resistivity_times_mean_free_path_1e-16_ohm_m2": 32.6, "lowest_plasma_frequency_eV": 2.14, "highest_plasma_frequency_eV": 3.53, "resistivity_times_mean_free_path_along_best_axis_1e-16_ohm_m2": 18.7, "resistivity_times_mean_free_path_along_worst_axis_1e-16_ohm_m2": 51.9}, "ground_state": {"method": "r²SCAN", "program": "our DFT code", "energy_above_hull_meV_per_atom": 0, "magnetic_order_without_4f_moments": "none"}, "notes_on_the_results": {"notes": ["The plasma frequency is 2.14 eV in the ab plane and 3.53 along c, with a root mean square of 2.68. On their own k-mesh, these sums have 0.29 states per eV and atom at the Fermi level.", "The resistivity times λ is 51.9 × 10⁻¹⁶ Ω m² in the ab plane and 18.7 along c, with a harmonic mean of 32.6."]}, "run_times": {"this_property": ["Our DFT code, r²SCAN single point with band energies (9 atoms, 270 k-points, bands at 49 k-points): 30 s on 4 vCPUs (AMD EPYC).", "Our DFT code, r²SCAN single point with band energies, 2 runs (9 atoms, 270 k-points): 18 s (bands at 320 k-points) and 19 s (bands at 108 k-points) on 16 vCPUs (AMD EPYC).", "BoltzTraP2, band interpolation and Boltzmann transport, 2 runs (9 atoms, 6 bands): 4 s (49 irreducible k-points) and 4 s (108 irreducible k-points) on 4 vCPUs (AMD EPYC).", "Together these used 12 vCPU-minutes."]}}